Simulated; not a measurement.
{"formula": "WCo7", "space_group": "Fm-3m", "property": "electric field gradients and quadrupole couplings", "method": {"name": "r²SCAN", "program": "dft", "known_error": "In our tests on 74 crystals, none a known magnet or with a U, 83 quadrupole couplings lay typically 10% from the measured ones, but small ones can be far off, and in four salts with nearly degenerate d orbitals Fe's Mössbauer splittings were mostly 1.6 to 3 times too large."}, "notes": ["The gradients are for atoms at rest. Vzz is the tensor's principal value of largest size. A coupling is the size of eQVzz/h, for the isotope's tabulated quadrupole moment Q (Stone, IAEA, INDC(NDS)-0833, 2021). A site's number counts its element's sites in the structure's order.", "Spin–orbit coupling is left out, which can move the gradients at and beside W. In our tests it moved some heavy elements' by next to nothing, and Bi's in Bi₂Se₃ by over half.", "The gradients are those of the magnetic state, whose order, uneven filling of the orbitals or slight distortion can give a site a gradient or an asymmetry that the structure's symmetry forbids. Where it makes a site's atoms differ, the largest is given. An NQR line leaves out the hyperfine field of that order, which would split it.", "The remaining notes are on the crystal's structure and ground state.", "r²SCAN puts the magnetic metals Cr, Fe and Co too low in energy beside many of their compounds, so one that has been made can seem unstable, most of all where that element is among its competing phases.", "r²SCAN can give a metal moments that are too large, or that the real one lacks, and can choose the wrong order."], "structure": {"cell": {"a": 7.088}, "sites": [["W", "4a", 0, 0, 0], ["Co", "4b", 0.5, 0.5, 0.5], ["Co", "24d", 0, 0.25, 0.25]], "relaxed_in": "r²SCAN", "starting_structure": "a calculated one from the Alexandria database"}, "values": {"sites": {"W": {"Vzz_1e21_V_per_m2": 0.0}, "Co1": {"Vzz_1e21_V_per_m2": 0.0}, "Co2": {"Vzz_1e21_V_per_m2": 1.18, "asymmetry": 0.52, "Vzz_axis": "along ⟨110⟩ (towards a neighbouring Co)", "isotope": "59Co", "quadrupole_coupling_size_MHz": 12.0, "highest_NQR_line_MHz": 2.5}}}, "ground_state": {"method": "r²SCAN", "program": "dft", "energy_above_hull_meV_per_atom": 176, "magnetic_order": "ferromagnetic"}, "notes_on_the_results": {"notes": ["By Löwdin's projections, Co2's d orbitals hold 7.83 electrons, and dxy + dx²−y² − (dxz + dyz)/2 − dz² is +0.02, with z along the axis of Vzz. These counts move charge from anions to cations, so they compare only between sites with like neighbours, and to about 0.03 electron. A positive imbalance makes Vzz more positive, but uneven p orbitals, which aren't counted, often outweigh it."]}, "run_times": {"this_property": ["r²SCAN single point with electric field gradients (8 atoms, 16×16×16 k-mesh, spin-polarised): 32 s on 16 vCPUs (AMD EPYC).", "r²SCAN single point with electric field gradients (8 atoms, 13×13×13 k-mesh, spin-polarised): 55 s on 4 vCPUs (AMD EPYC).", "r²SCAN single point (8 atoms, 1,024 k-points, spin-polarised): 38 s on 4 vCPUs (AMD EPYC).", "Together these used 15 vCPU-minutes."]}}